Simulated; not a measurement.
{"formula": "BiCuW2O8", "space_group": "P-1", "property": "Seebeck coefficient against doping and temperature", "of": {"carriers": "holes"}, "method": {"name": "Boltzmann equation at a constant relaxation time, on HSE06's bands with spin–orbit coupling, as our own script fitted them to its levels and r²SCAN's", "program": "The DFT code and BoltzTraP2 26.3.1", "known_error": "In our tests on 16 doped crystals with gaps under 1 eV in r²SCAN, it missed 66 measured coefficients by 20 μV/K in the median, and nine in ten by under 70."}, "notes": ["BoltzTraP2 interpolated the bands from 436 k-points that symmetry leaves distinct, and misses further points near the edges by about 1 meV.", "Each mass is that of one parabolic band with as many holes and the same conductivity or Seebeck coefficient.", "The values without an axis are for grains of all orientations side by side. In so low a symmetry the axes are the conductivity's principal ones, which are found anew at each doping and temperature.", "While one sign of carrier conducts, the coefficient depends on how the relaxation time changes with energy, and not on its length. The second set of values has scattering in proportion to the density of states, which in doped crystals missed measurements by more, nearly always falling short, and sometimes had the wrong sign.", "The highest power factor is sought among the dopings of 10¹⁷ to 10²¹ per cm³ that give the coefficient the carriers' own sign, and leave the Fermi level within 0.5 eV of the gap.", "Doping only moves the Fermi level in the static crystal's bands, which is crude at 10²¹ per cm³. Phonon drag and polarons are left out, and whether the crystal can be so doped or so heated isn't calculated.", "The remaining notes are on the crystal's structure and ground state.", "A measured crystal that otherwise matches it is reported with a distortion to a lower symmetry, which the calculated one lacks.", "r²SCAN binds monovalent Cu in oxides too weakly against divalent Cu and the metal, by about 0.1 eV for each Cu atom in our test against measurement. So it makes Cu₂O unstable against CuO and Cu, though the real one is stable.", "r²SCAN puts Cu's and Ag's filled d levels too high, so such a compound's gap is typically 0.8 to 1.5 eV too narrow, and can close.", "With spin–orbit coupling a gap in r²SCAN is usually too narrow, so it needn't be nearer the real one than the gap without."], "caution": "Some of these results are doubtful; see the notes after them.", "values": {"net_doping_per_cm3": [1e+18, 1e+19, 1e+20, 1e+21], "seebeck_coefficient_microvolt_per_K": {"300 K": [697, 498, 301, 112], "600 K": [755, 556, 358, 160], "900 K": [779, 580, 382, 181]}, "seebeck_coefficient_with_scattering_by_density_of_states_microvolt_per_K": {"300 K": [658, 460, 266, 85], "600 K": [724, 525, 327, 130], "900 K": [754, 556, 358, 158]}, "seebeck_coefficient_by_axis_microvolt_per_K": {"best conducting": {"300 K": [695, 497, 300, 112], "600 K": [754, 555, 357, 158], "900 K": [777, 579, 380, 179]}, "second": {"300 K": [701, 502, 304, 109], "600 K": [753, 554, 356, 157], "900 K": [778, 579, 381, 180]}, "third": {"300 K": [693, 495, 300, 128], "600 K": [777, 578, 380, 187], "900 K": [798, 602, 403, 202]}}, "conductivity_over_relaxation_time_1e18_per_ohm_m_s": {"300 K": [0.0071, 0.071, 0.7, 6.4], "600 K": [0.0055, 0.055, 0.55, 4.9], "900 K": [0.0042, 0.042, 0.42, 3.8]}, "conductivity_over_relaxation_time_by_axis_1e18_per_ohm_m_s": {"best conducting": {"300 K": [0.013, 0.13, 1.3, 11], "600 K": [0.0098, 0.098, 0.97, 8.7], "900 K": [0.0074, 0.074, 0.73, 6.6]}, "second": {"300 K": [0.0073, 0.073, 0.73, 6.7], "600 K": [0.0057, 0.057, 0.57, 5.1], "900 K": [0.0043, 0.043, 0.43, 3.8]}, "third": {"300 K": [0.0012, 0.012, 0.12, 1.1], "600 K": [0.001, 0.011, 0.1, 0.99], "900 K": [0.00089, 0.0089, 0.088, 0.83]}}, "undoped_seebeck_coefficient_microvolt_per_K": {"900 K": -703}, "undoped_seebeck_coefficient_with_scattering_by_density_of_states_microvolt_per_K": {"900 K": -923}, "undoped_seebeck_coefficient_by_axis_microvolt_per_K": {"best conducting": {"900 K": -945}, "second": {"900 K": -287}, "third": {"900 K": -114}}, "undoped_conductivity_over_relaxation_time_1e18_per_ohm_m_s": {"900 K": 0.00017}, "undoped_conductivity_over_relaxation_time_by_axis_1e18_per_ohm_m_s": {"best conducting": {"900 K": 0.00033}, "second": {"900 K": 8.7e-05}, "third": {"900 K": 7.6e-05}}, "undoped_carriers_of_each_sign_per_cm3": {"900 K": 7400000000000000.0}, "fermi_level_below_the_valence_band_top_eV": {"300 K": [-0.15, -0.09, -0.03, 0.06], "600 K": [-0.35, -0.23, -0.11, 0.02], "900 K": [-0.57, -0.4, -0.22, -0.02]}, "conductivity_mass_in_electron_masses": {"300 K": [4.0, 4.0, 4.0, 4.4], "600 K": [5.1, 5.1, 5.1, 5.7], "900 K": [6.7, 6.7, 6.8, 7.5]}, "seebeck_mass_in_electron_masses": {"300 K": [4.8, 4.8, 4.8, 4.1], "600 K": [3.8, 3.8, 3.7, 3.3], "900 K": [3.0, 3.0, 3.0, 2.7]}, "highest_power_factor_over_relaxation_time_1e10_W_per_m_K2_s": {"300 K": 9.4, "600 K": 13, "900 K": 12}, "doping_at_that_power_factor_per_cm3": {"300 K": 5e+20, "600 K": 7e+20, "900 K": 8e+20}, "seebeck_coefficient_at_that_power_factor_microvolt_per_K": {"300 K": 173, "600 K": 189, "900 K": 198}, "gap_of_these_bands_eV": 1.81}, "structure": {"cell": {"a": 5.01, "b": 6.052, "c": 6.161, "alpha": 109.45, "beta": 92.08, "gamma": 112.49}, "sites": [["Bi", "1a", 0, 0, 0], ["Cu", "1f", 0.5, 0, 0.5], ["W", "2i", 0.2443, 0.4767, 0.6667], ["O", "2i", 0.003, 0.254, 0.7759], ["O", "2i", 0.032, 0.6899, 0.6623], ["O", "2i", 0.4608, 0.2968, 0.5227], ["O", "2i", 0.4965, 0.7255, 0.9244]], "relaxed_in": "r²SCAN", "starting_structure": "a measured one from the Crystallography Open Database"}, "ground_state": {"method": "r²SCAN", "program": "dft", "energy_above_hull_meV_per_atom": 28, "magnetic_order": "none"}, "notes_on_the_results": {"notes": ["The bands are r²SCAN's, corrected by a fit to HSE06's own levels at 49 k-points. Near the edges the fit misses a point that is left out of it by about 2 meV, on average.", "The bands have a gap of 1.81 eV, against a gap of 0.94 eV in r²SCAN with spin–orbit coupling.", "Within 0.3 eV of their top, the valence bands have maxima at the zone-boundary point k = (0.5, −0.5, 0) (one valley). Here k is in the reciprocal axes of the conventional cell. Valleys with a barrier of under 15 meV between them count as one.", "The undoped values hang on the gap, and the coefficient above all on the assumption that electrons and holes have the same relaxation time. At 900 K they hold only for a perfect crystal, since a real one's defects can outnumber so few carriers. At 900 K the coefficient can be tens of μV/K off, since the sums count no state over 18 kT from the Fermi level. At 300 and 600 K the gap is too wide for the sums to give them.", "The remaining notes are on the crystal's structure and ground state.", "The crystal's relaxation began in space group P1 with 12 atoms in the primitive cell, and ended within 0.03 Å of the higher symmetry of space group P-1."]}, "run_times": {"this_property": ["r²SCAN+SOC single point with band energies, 6 runs (12 atoms, 64 k-points): from 21 s (bands at 19 k-points) to 49 s (bands at 102 k-points) on 16 vCPUs (AMD EPYC), summing to 3.8 min.", "Gaussian-process model of a hybrid's correction to the bands, 3 runs: 1 s each on 4 vCPUs, summing to 3 s.", "HSE06+SOC single point with band energies (12 atoms, 36 k-points, bands at 18 k-points, light settings): 4.0 min on 16 vCPUs (AMD EPYC).", "r²SCAN+SOC single point with band energies (12 atoms, 64 k-points, bands at 17 k-points): 21 s on 16 vCPUs (AMD EPYC).", "HSE06+SOC single point with band energies (12 atoms, 36 k-points, bands at 12 k-points, light settings): 1.9 min on 16 vCPUs (AMD EPYC).", "BoltzTraP2, band interpolation and Boltzmann transport (12 atoms, 6 bands, 436 irreducible k-points): 8 s on 4 vCPUs (Intel Xeon).", "BoltzTraP2, band interpolation and search for valleys (12 atoms, 6 bands, 436 irreducible k-points): 4 s on 4 vCPUs (Intel Xeon).", "Together these used 2.7 vCPU-hours."]}}